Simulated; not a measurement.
{"formula": "LaAg2SbSe4", "space_group": "Imma", "property": "Mössbauer parameters", "of": {"nucleus": "121Sb"}, "method": {"name": "r²SCAN+rVV10", "program": "dft", "known_error": "In our tests its isomer shifts missed 16 measured ones by 0.5 mm/s on average, and its quadrupole couplings missed 83 measured ones of various elements, three of them Sb's, by 10% in the median."}, "notes": ["The parameters are for atoms at rest. Velocities are for the γ ray of 37.13 keV. The coupling is eQVzz, for the ground level's tabulated quadrupole moment Q of −543 mb (Stone, IAEA, INDC(NDS)-0833, 2021).", "The isomer shift is against InSb, from the density at the nucleus by a straight line that is fitted to the measured shifts of 16 sites. In our tests that line put InSb itself at +0.47 mm/s, and not at zero. How well it ranks similar crystals hasn't been tested.", "Spin–orbit coupling is left out, which can move the gradients at and beside Sb. In our tests it moved some heavy elements' by next to nothing, and Bi's in Bi₂Se₃ by over half.", "The remaining notes are on the crystal's structure and ground state.", "r²SCAN+rVV10 puts Cu's and Ag's filled d levels too high, so such a compound's gap is typically 0.6 to 1.1 eV too narrow, and can close."], "structure": {"cell": {"a": 8.038, "b": 8.46, "c": 11.693}, "sites": [["Ag", "4a", 0, 0, 0], ["Ag", "4c", 0.25, 0.25, 0.25], ["La", "4b", 0, 0, 0.5], ["Sb", "4d", 0.25, 0.25, 0.75], ["Se", "8h", 0, 0.001, 0.7564], ["Se", "8i", 0.2398, 0.25, 0.9978]], "relaxed_in": "r²SCAN+rVV10", "starting_structure": "a calculated one from the Alexandria database"}, "values": {"sites": {"Sb": {"isomer_shift_mm_per_s": -7.6, "quadrupole_coupling_mm_per_s": 0.75, "Vzz_1e21_V_per_m2": -1.7, "asymmetry": 0.13, "Vzz_axis": "at 58° to its shortest bond (to Se)"}}}, "ground_state": {"method": "r²SCAN+rVV10", "program": "dft", "energy_above_hull_meV_per_atom": 75, "magnetic_order": "none"}, "notes_on_the_results": {"notes": ["By Löwdin's projections, Sb's valence shell holds 1.94 s and 2.42 p electrons, of which the p orbital along the axis of Vzz holds 0.81 electrons, and the two across it 0.80 each on average. These counts move charge from anions to cations, so they compare only between sites with like neighbours, and to about 0.03 electron. In our tests an imbalance of under 0.2 electron followed the gradient poorly. In a few test crystals an s electron was worth about −19 mm/s of shift, and a p electron +1."]}, "run_times": {"this_property": ["r²SCAN+rVV10 single point with electric field gradients (16 atoms, 5×5×5 k-mesh): 14 s on 16 vCPUs (AMD EPYC).", "r²SCAN+rVV10 single point (16 atoms, 5×5×5 k-mesh): 23 s on 16 vCPUs (AMD EPYC).", "Together these used 9.9 vCPU-minutes."]}}